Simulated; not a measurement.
{"formula": "SrSn2", "space_group": "Fd-3m", "property": "relaxed structure and formation energy", "method": {"name": "r²SCAN", "program": "dft", "known_error": "On alloys and other crystals with few anions or none in our tests, it missed measured formation enthalpies by 0.05 eV per atom and volumes by 1.5% on average. Its competing phases and elements may have used any of our builds. Put on one zero, their energies agreed within 0.13 meV per atom in nine of ten, but about one magnetic run in fifty ended in another state."}, "notes": ["A learned potential took the relaxation's first steps, and DFT finished it. No distortion of lower symmetry was looked for, except any that an order of spins or orbitals brings, so the crystal may be unstable against one.", "The values with spin–orbit coupling rest on a further run, with no atom moved. All the others leave it out.", "The hull is built from a list of measured and predicted phases of these elements, in the same method. Most of those were relaxed by a learned potential and then loosely by DFT, which in a few left the potential's cell as it was.", "The formation energy is relative to fcc Sr (ferromagnetic in r²SCAN, unlike the real metal; the moments lower that metal by about 8 meV per Sr atom) and grey Sn.", "r²SCAN puts grey tin, the reference for Sn, about 0.1 eV per atom too far below white tin, the metal (against the real difference in Mehl et al., arXiv:2010.07168). So a metal's formation energy can be about 0.1 eV too high for each Sn atom, as our fit to measured intermetallics also finds, with a wide scatter. That changes its energy above the hull only where elemental Sn is a competing phase."], "caution": "Some of these results are doubtful; see the notes after them.", "structure": {"origin_choice": 2, "cell": {"a": 8.995}, "sites": [["Sr", "8a", 0.125, 0.125, 0.125], ["Sn", "16d", 0.5, 0.5, 0.5]], "relaxed_in": "r²SCAN", "before_relaxation": {"source": "a calculated one from the Alexandria database", "space_group": "Fd-3m", "origin_choice": 2, "cell": {"a": 9.052}, "sites": [["Sr", "8a", 0.125, 0.125, 0.125], ["Sn", "16d", 0.5, 0.5, 0.5]]}}, "values": {"formation_energy_eV_per_atom": -0.461, "energy_above_hull_meV_per_atom": 143, "cohesive_energy_eV_per_atom": 3.23, "band_gap_eV": 0.0, "states_at_fermi_level_per_eV_per_atom": 0.3, "unenhanced_sommerfeld_coefficient_mJ_per_K2_per_mol_of_atoms": 0.71, "density_g_per_cm3": 5.93, "volume_Å3_per_atom": 30.32, "magnetic_order": "none", "formation_energy_with_spin_orbit_eV_per_atom": -0.459, "band_gap_with_spin_orbit_eV": 0.0, "states_at_fermi_level_with_spin_orbit_per_eV_per_atom": 0.26, "dimensions_of_bonding": 3, "is_polar": false, "nearest_neighbours_Å": {"Sn–Sn": 3.18, "Sr–Sn": 3.73}, "neighbours": {"Sr": "12 Sn at 3.73 Å and 4 Sr at 3.89 Å", "Sn": "6 Sn at 3.18 Å and 6 Sr at 3.73 Å"}, "lowest_mixture_of_other_formulas": [{"formula": "Sr3Sn5", "space_group": "Cmcm", "share_of_atoms": 0.889, "formation_energy_eV_per_atom": -0.629, "structure_is_from": "the Materials Project"}, {"formula": "Sn", "share_of_atoms": 0.111}], "energy_above_that_mixture_meV_per_atom": 98}, "notes_on_the_results": {"notes": ["The states at the Fermi level are averaged over about 0.1 eV. Its bands overlap so little that this average may be what gives it most of them, so they and the Sommerfeld coefficient are only rough.", "The crystal lies 143 meV per atom above another structure of this formula, one built by analogy with a form of CaGe₂, in space group P6_3mc. That structure has a formation energy of −0.604 eV per atom and 33.9 Å³ per atom, and is listed with 6 atoms in its primitive cell. On its own mesh of k-points, that structure's gap is zero in r²SCAN.", "No lower state came from starting with parallel or opposed spins. The first, coarse run had moments, which died in the relaxation.", "It has no gap, as the valence and conduction bands overlap, by at least 0.15 eV.", "With spin–orbit coupling it has no gap, as the valence and conduction bands overlap by at least 0.08 eV. Without it there is none, as they overlap by at least 0.15 eV. The two overlaps come from different k-points, so a change in them needn't all be the coupling's."]}, "run_times": {"relaxation_and_ground_state": ["The learned potential PET-MAD, first guess at the structure, which DFT may not use (6 atoms): 10 s on 4 vCPUs (AMD EPYC).", "r²SCAN single point, 8 runs: from 8 s (6 atoms, 6×6×6 k-mesh, light settings) to 38 s (12 atoms, 108 k-points, spin-polarised, light settings) on 4 vCPUs (Intel Xeon), summing to 2.2 min.", "r²SCAN relaxation, 2 runs (6 atoms, 6×6×6 k-mesh, spin-polarised, 4 steps): 17 s each on 4 vCPUs (Intel Xeon).", "r²SCAN single point with band energies, 5 runs (6 atoms): from 11 s (8×8×8 k-mesh, bands at 22 k-points) to 23 s (8×8×8 k-mesh, bands at 145 k-points) on 4 vCPUs (Intel Xeon), summing to 77 s.", "r²SCAN single point with density of states (6 atoms, 5×5×5 k-mesh, 10×10×10 k-mesh for the density of states): 16 s on 4 vCPUs (Intel Xeon).", "r²SCAN+SOC single point with density of states (6 atoms, 5×5×5 k-mesh, 10×10×10 k-mesh for the density of states): 6 s on 16 vCPUs (AMD EPYC).", "r²SCAN+SOC single point with band energies (6 atoms, 5×5×5 k-mesh, bands at 8 k-points): 17 s on 4 vCPUs (Intel Xeon).", "Together these used 21 vCPU-minutes."]}}